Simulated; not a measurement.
{"formula": "ZrRuP", "space_group": "P-62m", "property": "barrier to an atom's migration", "of": {"atom": "Zr", "mechanism": "vacancy", "path": "the easiest"}, "method": {"name": "r²SCAN in a supercell, on paths from nudged elastic bands in the learned potential PET-MAD", "program": "The DFT code, with UPET 0.3.1 and ASE 3.30 for the paths", "known_error": ""}, "notes": ["The barrier is the least energy, above the lowest form of one isolated vacancy, at which the hops that were found join into an endless path. The energy to make the vacancy, its binding to other defects, and zero-point motion are left out.", "The supercell has 54 atoms and repeats every 10.0 Å, with the crystal's lattice held. The vacancy is neutral, since the crystal is a metal.", "The potential's own figures and the size corrections come from structures that the learned potential PET-MAD relaxed and DFT didn't. The potential was trained on r²SCAN.", "Only hops between Zr's own sites were tried, though in an alloy a path through another element's may be lower.", "Each energy has its own size correction, for the strain between the defect and its periodic copies, which the potential finds in a cell of 324 atoms.", "Fixed settings of the search for hops, unless a run says otherwise: BFGS relaxes the defect's forms to 0.015 eV/Å or for 150 steps, whichever comes first. Each hop is first relaxed halfway along, in up to 5 of the roomiest ways past the atoms in between. Only hops that may bear on a barrier, and a few more, get a band, by one of those ways. Another way gets one only if its middle lies below that band's top, so a lower way can be missed. A band starts with 5 to 9 images between its ends, and has springs of 1 eV/Å² and the improved tangent. FIRE moves it to 0.3 eV/Å or for 25 steps, and then, with its top image climbing and looser limits for the others, to 0.04 eV/Å or for 80 steps. A band that passes a resting place is split there. A top image that hasn't settled is then moved on its own, by BFGS. A hop is given up if its ends relax to other places, if over 0.12 eV/Å is left on its top image, or if an atom jumps over 2.2 Å between images. In a larger cell BFGS relaxes each form and saddle to 0.01 eV/Å or for 110 steps, with a saddle kept from moving along its unstable mode, or along its band if none is found. It counts as lost there if its fastest atom's distance to one of its 4 nearest neighbours changes by over 0.3 Å. Any band still running 120 minutes into the search is stopped, and so is any relaxation at 180 minutes.", "Fixed settings of the denser bands in PET-MAD: up to 12 hops that still have no saddle, and may decide the easiest path or the barrier that was asked for, get such bands from two starts, and keep the lower. Those have 7 to 35 images between their ends, whatever number the run has set, and springs of 5 eV/Å². FIRE moves them whole for up to 250 steps, and only then do their top images climb, by BFGS. They are given up 220 minutes into the search, and in this potential the search's other two limits on time are 180 minutes longer than usual.", "Fixed settings of DFT's correction of a hop: it takes up to 10 quasi-Newton steps, which start from the potential's force constants and move no atom over 0.2 Å. They end once the next is predicted to change the energy by under 0.02 eV, or 0.06 after the last that is allowed, and that change is added. A saddle whose first forces reach 0.15 eV/Å (rms) is also tested by a step off it, if any step is left.", "The remaining notes are on the crystal's structure and ground state.", "A real form can lie above another if it is made at high pressure or temperature. DFT can also misrank two forms, as r²SCAN puts rutile above anatase, and hcp Co above bcc."], "caution": "Some of these results are doubtful; see the notes after them.", "structure": {"cell": {"a": 6.443, "c": 3.811}, "sites": [["Zr", "3f", 0.4165, 0, 0], ["Ru", "3g", 0.7552, 0, 0.5], ["P", "1a", 0, 0, 0], ["P", "2d", "1/3", "2/3", 0.5]], "relaxed_in": "r²SCAN", "starting_structure": "a calculated one from the Materials Project"}, "values": {"barrier_eV": 3.26, "path_crosses_the_crystal": "in the ab plane", "hops_calculated_in_DFT": [{"between": "two Zr sites", "length_Å": 3.35, "direction": "along ⟨2 −1 0⟩", "saddle_above_the_lowest_form_eV": 3.26}], "neighbours_of_the_moving_atom": {"at_the_limiting_saddle": "3 P at 2.48 to 2.67 Å and 2 Ru at 2.51 to 2.58 Å", "nearest_other_atom_there": "Zr at 3.22 Å", "nearest_P_there_had_they_not_moved": "2.13 to 2.60 Å", "nearest_P_when_it_is_on_its_lattice_site": "5 at 2.68 to 2.72 Å"}, "size_correction_in_the_barrier_eV": 0.04, "by_the_learned_potential_alone": {"barrier_eV": 2.88, "energies_along_the_limiting_hop_without_size_correction_eV": [0.01, 0.08, 0.49, 1.96, 2.84, 1.93, 0.55, 0.06, 0.0], "limiting_hop_bows_by_Å": 0.4}}, "ground_state": {"method": "r²SCAN", "program": "dft", "energy_above_hull_meV_per_atom": 17, "magnetic_order": "none"}, "notes_on_the_results": {"notes": ["On the potential's vacancy and saddle, r²SCAN found forces of 0.24 eV/Å (rms). Relaxing them in r²SCAN moved atoms by up to 0.29 Å. That took 2 steps for the vacancy and 4 steps for the saddle.", "No barrier is given for all three directions, since the search in the learned potential found no path in all three directions among the hops of up to 6.3 Å that it screened. It dropped 3 of those, for lying over about 5 eV halfway or for sliding to another resting place. Longer hops weren't tried.", "In the supercell the potential has 2.84 eV for the saddle that limits its own easiest path, and on the same structures, with no atom moved, a second potential, PET-OMat, has 3.43 eV.", "The search follows a limited number of forms and hops, and can miss a lower path. Of 4 candidate hops, 1 was followed to a saddle.", "The remaining notes are on the crystal's structure and ground state.", "The crystal lies 17 meV per atom above another structure of this formula, one from the Materials Project in space group Pnma."]}, "run_times": {"this_property": ["The learned potential PET-MAD, relaxations and nudged elastic bands for a vacancy's hops, then single points of the smaller cell in PET-OMat (53 atoms, at least 1 path, minima and saddles relaxed again with 323 atoms): 3.0 min on 16 vCPUs (AMD EPYC).", "The learned potential PET-MAD, finite-difference Hessian to precondition DFT's steps, 2 runs (53 atoms): 31 to 34 s each on 4 vCPUs (Intel Xeon).", "r²SCAN single point, 9 runs (53 atoms, 80 k-points): 47 s to 1.9 min each on 16 vCPUs (AMD EPYC), summing to 12 min.", "Together these used 4.1 vCPU-hours."]}}